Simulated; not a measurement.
{"formula": "CuAlP2S6", "space_group": "R3", "property": "electronic permittivity and Born charges", "method": {"name": "HSE06 perturbation theory, with the ions held, on the structure from r²SCAN+rVV10", "program": "dft", "known_error": "In our tests of HSE06 on 19 crystals without moments, the electronic permittivity was typically 2% from the measured one, and at worst 35% too low."}, "notes": ["The indices and the reflectance, at normal incidence, hold well below the gap and above the vibrations, and the polarisability is by Clausius and Mossotti's relation. A single permittivity is a mean over directions, and the single index and the reflectance follow from the mean electronic permittivity. The principal indices are listed lowest first, and the birefringence is their spread.", "Tensors have x along a and y in the plane of a and b, and a Born tensor is that of the atom at its site's listed position, with a row for each direction of the field. An element's sites are numbered in the structure's order.", "The structure's stability wasn't tested in HSE06.", "The remaining notes are on the crystal's structure and ground state.", "r²SCAN+rVV10 puts Cu's and Ag's filled d levels too high, so such a compound's gap is typically 0.6 to 1.1 eV too narrow, and can close."], "structure": {"cell": {"a": 5.952, "c": 19.341}, "sites": [["Cu", "3a", 0, 0, 0], ["Al", "3a", 0, 0, 0.4106], ["P", "3a", 0, 0, 0.6802], ["P", "3a", 0, 0, 0.793], ["S", "9b", 0.0055, 0.3501, 0.1514], ["S", "9b", 0.0191, 0.6426, 0.9856]], "relaxed_in": "r²SCAN+rVV10", "starting_structure": "a calculated one, made by putting other elements into a structure from the Materials Project or the Crystallography Open Database and relaxing it with the learned potential PET-OMat"}, "values": {"electronic_permittivity": 5.79, "refractive_index": 2.41, "principal_refractive_indices": [2.03, 2.574, 2.574], "birefringence": 0.544, "reflectance_below_the_gap": 0.17, "electronic_polarisability_Å3_per_formula_unit": 29.0, "electronic_permittivity_tensor": [[6.62, 0, 0], [0, 6.62, 0], [0, 0, 4.12]], "born_charges_e": [{"site": "Cu", "mean": 0.47, "tensor": [[0.45, -0.09, 0], [0.09, 0.45, 0], [0, 0, 0.5]]}, {"site": "Al", "mean": 3.09, "tensor": [[3.6, 0.31, 0], [-0.31, 3.6, 0], [0, 0, 2.08]]}, {"site": "P1", "mean": 2.03, "tensor": [[2.59, 0.06, 0], [-0.06, 2.59, 0], [0, 0, 0.91]]}, {"site": "P2", "mean": 2.11, "tensor": [[2.7, -0.58, 0], [0.58, 2.7, 0], [0, 0, 0.93]]}, {"site": "S1", "mean": -1.38, "tensor": [[-2.05, -0.42, 0.05], [-0.43, -1.31, 0.2], [-0.04, 0.1, -0.78]]}, {"site": "S2", "mean": -1.18, "tensor": [[-1.55, -0.35, -0.34], [-0.53, -1.32, 0.15], [-0.11, 0.1, -0.69]]}]}, "ground_state": {"method": "r²SCAN+rVV10", "program": "dft", "energy_above_hull_meV_per_atom": 3, "magnetic_order": "none"}, "run_times": {"this_property": ["HSE06 single point (10 atoms, 25 k-points): 8 s on 16 vCPUs (AMD EPYC).", "HSE06 DFPT permittivity and Born charges with their ground state (10 atoms, 25 k-points, further k-points of its own for the field's response): 62 s on 16 vCPUs (AMD EPYC).", "Together these used 19 vCPU-minutes."]}}